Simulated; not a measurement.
{"formula": "RaReN3", "space_group": "C2/c", "property": "relaxed structure and formation energy", "method": {"name": "r²SCAN", "program": "our DFT code", "known_error": "On compounds other than oxides and halides in our tests, it missed measured formation enthalpies by 0.06 eV per atom and volumes by 1.6% on average."}, "notes": ["A learned potential took the relaxation's first steps, and DFT finished it. No distortion of lower symmetry was looked for, except any that an order of spins or orbitals brings, so the crystal may be unstable against one.", "The values with spin–orbit coupling rest on a further run, with no atom moved. All the others leave it out. In our tests on six compounds, our DFT code and VASP differed by 0.01 eV per atom on average in the coupling's effect on the formation energy.", "The hull is built from a list of measured and predicted phases of these elements, in the same method. Most of those were relaxed by a learned potential and then loosely by DFT, which in a few left the potential's cell as it was.", "In our tests the cohesive energies of 22 transition metals missed by 0.4 eV per atom on average, and a compound carries its elements' errors in proportion.", "A label such as Ra1 counts that element's sites, in the structure's order.", "The formation energy is relative to bcc Ra, hcp Re and N₂ molecules.", "Our list of phases has no other structure of this formula, so none was compared.", "Nearly all the compounds of Ra from which the hull is built are copies of like elements' compounds, so a missing competing phase is likelier than usual.", "Radium has no stable isotope, so this crystal is radioactive.", "The gap in r²SCAN is typically 20 to 30% too narrow, by our tests."], "values": {"formation_energy_eV_per_atom": -0.614, "energy_above_hull_meV_per_atom": 0, "cohesive_energy_eV_per_atom": 5.29, "band_gap_eV": 1.89, "gap_is_direct": false, "least_direct_gap_eV": 2.11, "density_g_per_cm3": 7.61, "volume_Å3_per_atom": 19.83, "magnetic_order": "none", "formation_energy_with_spin_orbit_eV_per_atom": -0.598, "band_gap_with_spin_orbit_eV": 1.83, "least_direct_gap_with_spin_orbit_eV": 2.05, "dimensions_of_bonding": 3, "is_polar": false, "nearest_neighbours_Å": {"Re–N": 1.73, "Ra–N": 2.78}, "neighbours": {"Ra1": "6 N (2 at 2.78, 2 at 2.82 and 2 at 2.92 Å) [RaN₆ octahedron, angles 64 to 111°]", "Ra2": "8 N at 2.91 to 3.18 Å", "Re": "4 N at 1.73 to 1.90 Å [ReN₄ tetrahedron, angles 106 to 113°]", "N1": "1 Re at 1.75 Å and 3 Ra (1 at 2.82, 1 at 2.92 and 1 at 3.07 Å)", "N2": "1 Re at 1.73 Å and 2 Ra at 2.78 and 2.91 Å", "N3": "2 Re at 1.89 and 1.90 Å (142° apart) and 2 Ra at 3.06 and 3.18 Å"}, "shortest_distances_of_other_pairs_Å": {"Re–Re": 3.59, "Ra–Re": 3.76, "Ra–Ra": 3.89}, "lowest_mixture_of_other_formulas": [{"formula": "Ra2ReN3", "space_group": "Cmce", "share_of_atoms": 0.6, "formation_energy_eV_per_atom": -0.667, "structure_is_by_analogy": true}, {"formula": "N2", "space_group": "Pa-3", "share_of_atoms": 0.267, "formation_energy_eV_per_atom": -0.016, "structure_is_from": "the Materials Project"}, {"formula": "Re3N", "space_group": "P-6m2", "share_of_atoms": 0.133, "formation_energy_eV_per_atom": -0.103, "structure_is_from": "the Materials Project"}], "energy_above_that_mixture_meV_per_atom": -196}, "structure": {"cell": {"a": 11.233, "b": 11.822, "c": 6.057, "beta": 99.55}, "sites": [["Ra", "4e", 0, 0.1034, 0.25], ["Ra", "4e", 0, 0.6707, 0.25], ["Re", "8f", 0.2141, 0.4187, 0.2645], ["N", "8f", 0.1298, 0.1057, 0.6902], ["N", "8f", 0.139, 0.2922, 0.1942], ["N", "8f", 0.1643, 0.4815, 0.5232]], "relaxed_in": "r²SCAN", "before_relaxation": {"source": "a guess, made by putting other elements into another crystal's structure, with its cell estimated from like compounds, by learned potentials and a fit to DFT's volumes", "space_group": "C2/c", "cell": {"a": 10.886, "b": 12.023, "c": 6.085, "beta": 99.12}, "sites": [["Ra", "4e", 0, 0.1026, 0.25], ["Ra", "4e", 0, 0.67, 0.25], ["Re", "8f", 0.215, 0.4168, 0.2685], ["N", "8f", 0.1234, 0.105, 0.6927], ["N", "8f", 0.141, 0.29, 0.1997], ["N", "8f", 0.1667, 0.4811, 0.5294]]}}, "notes_on_the_results": {"notes": ["Through its 6 N, Ra1 shares edges with 5 Ra, and corners with 6 Re. Through its 8 N, Ra2 shares edges with 5 Ra and 4 Re, and corners with 4 Re. Through its 4 N, Re shares edges with 2 Ra, and corners with 5 Ra and 2 Re (Re–N–Re 142°).", "The relaxed crystal is itself among the listed phases, one built by analogy with a form of BaReN₃.", "No moments survive from a start with parallel spins.", "The band gap is indirect, from the zone-boundary point k = (0, 1, 0) to Γ. The least direct gap lies at a point near k = (0.39, 0, −0.06). Here k is in the reciprocal axes of the conventional cell."]}, "run_times": {"relaxation_and_ground_state": ["The learned potential PET-MAD, first guess at the structure, which DFT may not use (20 atoms): 9 s on 4 vCPUs (AMD EPYC).", "Our DFT code, r²SCAN single point, 2 runs (20 atoms): 20 s (16 k-points) and 1.7 min (30 k-points, spin-polarised) on 4 vCPUs (Intel Xeon).", "Our DFT code, r²SCAN single point (20 atoms, 96 k-points): 30 s on 16 vCPUs (Intel Xeon).", "Our DFT code, r²SCAN relaxation (20 atoms, 30 k-points, 11 steps): 69 s on 16 vCPUs (Intel Xeon).", "Our DFT code, r²SCAN single point with band energies, 2 runs (20 atoms, 24 k-points): 14 s (bands at 36 k-points) and 30 s (bands at 67 k-points) on 16 vCPUs (Intel Xeon).", "Our DFT code, r²SCAN single point with band energies (20 atoms, 24 k-points, bands at 15 k-points): 37 s on 4 vCPUs (Intel Xeon).", "Our DFT code, r²SCAN+SOC single point with band energies (20 atoms, 16 k-points, bands at 11 k-points): 2.4 min on 16 vCPUs (Intel Xeon).", "Together these used 87 vCPU-minutes."]}}